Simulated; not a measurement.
{"formula": "CrP3O9", "space_group": "Cc", "property": "band gap", "method": {"name": "HSE06, without phonons or spin–orbit coupling", "program": "dft", "known_error": "In our tests on 44 magnetic insulators of 3d metals, HSE06 missed the measured gap, mostly an edge of absorption, by 0.7 eV on average, and was usually too wide."}, "notes": ["The least direct gap is taken within one spin.", "Excitations within a partly filled d shell can absorb light far below this gap.", "Coordinates of k are in the reciprocal axes of the conventional cell.", "The remaining notes are on the crystal's structure and ground state.", "r²SCAN+U can choose the wrong magnetic order, or give one to a crystal that really has none."], "caution": "The crystal's structure or ground state is in some doubt; see the notes after the results.", "values": {"band_gap_eV": 5.2, "gap_type": "indirect", "valence_top_at": "zone-boundary point k = (1, 0, 0)", "conduction_bottom_at": "Γ", "least_direct_gap_eV": 5.26, "least_direct_gap_at": "zone-boundary point k = (1, 0, 0)", "sizes_of_the_largest_moments_within_atomic_spheres_μB": {"Cr": 2.45}}, "structure": {"cell": {"a": 13.064, "b": 6.427, "c": 9.369, "beta": 126.55}, "sites": [["Cr", "4a", 0, 0.239, 0], ["P", "4a", 0.1358, 0.102, 0.8216], ["P", "4a", 0.2429, 0.4499, 0.7365], ["P", "4a", 0.362, 0.0861, 0.6758], ["O", "4a", 0.0269, 0.1155, 0.8329], ["O", "4a", 0.1181, 0.0358, 0.181], ["O", "4a", 0.1518, 0.4074, 0.0893], ["O", "4a", 0.1664, 0.3284, 0.7918], ["O", "4a", 0.265, 0.05, 0.007], ["O", "4a", 0.2779, 0.2827, 0.647], ["O", "4a", 0.3577, 0.4608, 0.4023], ["O", "4a", 0.3962, 0.029, 0.3368], ["O", "4a", 0.4682, 0.1509, 0.6683]], "relaxed_in": "r²SCAN+U (U = 1 eV on Cr)", "starting_structure": "a calculated one from the Materials Project"}, "ground_state": {"method": "r²SCAN+U", "program": "dft", "energy_above_hull_meV_per_atom": 9, "band_gap_eV": 3.58, "magnetic_order": "ferromagnetic", "kind_of_order_is_decided_in_this_method": false}, "notes_on_the_results": {"notes": ["Both edges belong to the majority spin.", "The remaining notes are on the crystal's structure and ground state.", "The crystal lies 9 meV per atom above another structure of this formula, a measured one (COD 2106239) in space group P2_1/c.", "The magnetic order is undecided, since the lowest states are too close to rank with confidence.", "The gap depends on the order: in r²SCAN+U and on the same k-points, another state, with opposed spins and no net moment, has a gap that is 0.20 eV wider."]}, "run_times": {"this_property": ["HSE06 single point with band energies (26 atoms, 18 k-points, bands at 6 k-points, spin-polarised): 98 s on 16 vCPUs (Intel Xeon)."]}}